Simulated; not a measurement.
{"formula": "MnH2I2", "space_group": "C2/m", "property": "magnetic ground state among collinear orders", "method": {"name": "r²SCAN+U+rVV10 (U = 1.7 eV on Mn)", "program": "dft", "known_error": "On oxides and halides with a U in our tests, it told rightly whether a magnet has a net moment or is an antiferromagnet in 158 of 184, missed measured ordered moments by 0.3 μB on average, and gave an order to 10 of 11 that really have none. Its competing phases and elements may have used any of our builds. Put on one zero, their energies agreed within 0.13 meV per atom in nine of ten, but about one magnetic run in fifty ended in another state."}, "notes": ["The moments are spins alone, and a site's is that within a sphere whose radius is about 0.4 of its atom's shortest bond.", "The values with spin–orbit coupling rest on a further run, with no atom moved and the spins started along c. All the others leave it out.", "In our tests on five chlorides and bromides, the gap in r²SCAN with a U was up to 1.5 eV too narrow.", "With spin–orbit coupling a gap in r²SCAN+U+rVV10 is usually too narrow, so it needn't be nearer the real one than the gap without."], "caution": "Some of these results are doubtful; see the notes after them.", "structure": {"cell": {"a": 7.171, "b": 4.147, "c": 8.98, "beta": 90.4}, "sites": [["Mn", "2a", 0, 0, 0], ["H", "4i", 0.0433, 0, 0.5231], ["I", "4i", 0.3319, 0, 0.8142]], "relaxed_in": "r²SCAN+U+rVV10 (U = 1.7 eV on Mn)", "starting_structure": "a calculated one from the Alexandria database"}, "values": {"magnetic_order": "ferromagnetic", "kind_of_order_is_decided_in_this_method": false, "net_moment_μB_per_formula_unit": 5.0, "magnetisation_T": 0.44, "site_moments_μB": {"Mn": 4.63, "I": 0.06}, "with_spin_orbit": {"sizes_of_spin_moments_μB": {"Mn": 4.63}, "net_spin_moment_μB_per_formula_unit": 5.0}, "without_it_on_the_same_k_points": {"sizes_of_spin_moments_μB": {"Mn": 4.63}, "net_spin_moment_μB_per_formula_unit": 5.0}}, "ground_state": {"method": "r²SCAN+U+rVV10", "program": "dft", "energy_above_hull_meV_per_atom": 15}, "notes_on_the_results": {"notes": ["The lowest orders that were compared lie within 1 meV per magnetic atom of each other, so in this method the crystal would order only below about 10 K, if at all, unless other pairs of spins couple more strongly.", "The magnetic order is undecided, since the lowest states are too close to rank with confidence. One of them has opposed spins and no net moment, and the values are for another.", "This is the lowest state found from nine collinear starts. With the full k-points, and relaxed only where that promised a gain, the best other state, in which the share of Mn–Mn pairs that are opposed is none at 4.14 Å, none at 7.18 Å and all at 8.98 Å, lies within 0.1 meV per Mn of it."]}}